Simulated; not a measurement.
{"material": "amorphous Hf₉₁Zr₉ oxynitride with 46% N", "family": "amorphous high-κ oxides", "design": {"base": "Hf", "second": "Zr", "second_percent": 9, "third": null, "third_percent": 0, "fourth": null, "fourth_percent": 0, "nitrogen": 46}, "nominal_atomic_percent": {"Hf": 34.65, "N": 28.48, "O": 33.44, "Zr": 3.43}, "method": "One cell of this glass, which learned potentials quenched from the melt and DFT then relaxed. One cell's values scatter about the glass's. Springs kept the hot anions from pairing. So fast a quench leaves more disorder than a real glass has, and the composition may really crystallise or unmix. VASP then calculated the cells in r²SCAN+rVV10 at one k-point, without spin. A cell counts as relaxed if no force is over 0.15 eV/Å. A learned potential proposes how the ions follow a strain or a field, and directions in which it slides are pinned. That can leave one cell's modulus a fifth too high. The moduli are Voigt's averages, an upper bound. Neighbours are counted within 1.32 times the cation's usual distance to its three nearest anions, and their means are over the cations. The mean bond length averages each kind of bond's median. The formation energy is from the elements' crystals and molecules, whose runs had their own cutoff and k-meshes, with no correction. The electrons' responses are plain r²SCAN's. The spectrum is of independent electrons on a finer mesh, with the empty bands raised by HSE06's shift. Tauc's line is fitted where α is 30,000 to 200,000 per cm, and no gap is given where it ends well below the cells' lowest transitions. The index is at 633 nm, from ε∞ in a finite field, with that spectrum's dispersion.", "check_against_measurements": {"summary": "Against measurements on dense films and bulk glasses of oxides and oxynitrides, this method's mean error, and its root-mean-square error in a change, were: density 1% low and 5% (45 cases); Young's modulus 18% low and 21% (29 cases); index 1% high and 3% (34 cases); dielectric constant κ 3% low and 37% (76 cases); Tauc gap 13% low and 23% (31 cases, and 1 with no value). Over amorphous materials of all sorts, they were 1% high and 2% for 50 bond lengths, and 1% high and 13% for 53 coordination numbers. No formation energy or thermal conductivity was compared.", "properties": {"density": {"bar": "met", "least_change_taken_as_resolved": "12%"}, "Young's modulus": {"bar": "missed, with an error in a change of 21% (23% among films), against a bar of 11% and 64% for predicting no change", "least_change_taken_as_resolved": "26%"}, "refractive index": {"bar": "missed, with an error in a change of 4.1% among films, against a bar of 3.5% and 19% for predicting no change", "least_change_taken_as_resolved": "7%"}, "dielectric constant κ": {"bar": "missed, with an error in a change of 37% (45% among films), against a bar of 15% and 90% for predicting no change", "least_change_taken_as_resolved": "57%"}, "Tauc gap": {"bar": "missed, with an error in a change of 23%, against a bar of 9% and 39% for predicting no change", "least_change_taken_as_resolved": "26%"}, "mean bond length": {"bar": "missed, with an error in a change of 2.7% among films, against a bar of 2% and 22% for predicting no change", "least_change_taken_as_resolved": "4%"}, "mean coordination number": {"bar": "missed, with an error in a change of 13% (15% among films), against a bar of 10% and 69% for predicting no change", "least_change_taken_as_resolved": "17%"}}}, "atoms_in_the_cell": {"Hf": 34, "N": 28, "O": 32, "Zr": 3}, "density_g_per_cm3": 9.698, "youngs_modulus_gpa": 160.002, "mean_coordination": 5.865, "mean_bond_length_angstrom": 2.14, "formation_energy_ev_per_atom": -2.741, "static_dielectric_constant": 24.178, "refractive_index": 2.471, "tauc_gap_ev": 3.246, "bulk_modulus_gpa": 158.905, "shear_modulus_gpa": 60.053, "electronic_dielectric_constant": 5.738, "hse06_gap_between_levels_at_gamma_ev": 3.452, "failures": [], "structure_from_the_learned_potential": {"cubic_cell_side_angstrom": 10.747, "positions_angstrom": {"Hf": [[9.841, 3.137, 4.046], [0.058, 0.662, 2.471], [7.504, 4.192, 8.845], [9.047, 6.811, 6.056], [3.729, 5.367, 4.325], [10.503, 5.137, 10.619], [0.035, 10.213, 5.548], [10.562, 0.615, 9.872], [2.453, 0.404, 7.651], [5.364, 9.178, 8.819], [9.932, 2.082, 6.977], [4.856, 10.68, 2.093], [3.312, 6.359, 9.73], [3.251, 8.093, 6.739], [6.593, 6.663, 0.952], [2.249, 8.564, 3.409], [0.763, 8.301, 8.812], [7.634, 8.461, 3.836], [4.941, 10.578, 5.261], [4.857, 4.39, 1.551], [7.843, 2.766, 0.989], [6.739, 2.515, 5.974], [4.104, 3.528, 7.254], [4.639, 1.682, 10.319], [6.055, 6.387, 6.909], [2.689, 2.309, 4.506], [7.772, 0.796, 3.509], [8.341, 7.45, 9.136], [9.753, 8.513, 1.18], [7.116, 5.099, 3.882], [1.802, 3.403, 1.692], [1.87, 3.183, 9.52], [2.429, 9.828, 0.271], [1.208, 5.034, 6.895]], "N": [[7.09, 6.914, 5.095], [8.044, 5.857, 7.62], [3.487, 3.705, 3.021], [8.084, 2.805, 7.449], [4.193, 9.97, 7.256], [9.809, 0.11, 7.618], [1.512, 10.257, 9.2], [6.926, 4.494, 1.804], [9.077, 8.912, 5.319], [3.498, 2.006, 8.622], [4.684, 6.039, 0.441], [6.134, 9.842, 3.555], [6.535, 1.133, 1.596], [0.828, 2.209, 0.306], [9.162, 5.196, 4.274], [6.914, 0.479, 5.632], [9.628, 1.242, 5.018], [10.12, 7.099, 10.321], [2.185, 6.52, 3.849], [8.132, 7.443, 2.148], [0.462, 10.173, 0.888], [1.016, 2.396, 3.349], [4.992, 10.321, 10.538], [9.157, 2.051, 2.393], [2.755, 4.036, 5.779], [2.226, 7.936, 10.297], [0.974, 10.104, 3.789], [4.573, 7.342, 8.332]], "O": [[6.29, 2.893, 10.14], [7.437, 5.909, 10.114], [3.479, 9.1, 1.976], [5.84, 4.432, 5.464], [0.356, 7.798, 2.474], [0.163, 4.721, 1.992], [2.879, 4.679, 8.388], [9.749, 7.939, 7.736], [9.105, 9.492, 10.13], [4.25, 6.541, 5.91], [1.845, 6.899, 7.791], [5.261, 5.918, 3.094], [6.822, 8.367, 10.385], [5.642, 4.571, 8.002], [3.318, 0.941, 1.082], [8.909, 10.089, 2.545], [1.461, 9.242, 6.795], [8.934, 3.893, 10.359], [4.695, 1.934, 6.052], [6.976, 8.327, 7.616], [0.316, 4.528, 8.692], [0.261, 6.362, 5.706], [3.596, 8.965, 4.876], [1.776, 4.938, 0.044], [1.738, 1.09, 5.932], [0.018, 3.642, 5.958], [8.676, 1.264, 10.439], [3.989, 0.834, 3.778], [0.741, 1.942, 8.364], [3.577, 3.298, 0.289], [7.529, 2.911, 4.199], [6.897, 10.66, 8.666]], "Zr": [[7.324, 10.528, 10.63], [8.069, 10.077, 6.97], [0.193, 6.127, 3.507]]}}, "structure_relaxed_by_dft": {"cubic_cell_side_angstrom": 10.746, "positions_angstrom": {"Hf": [[9.839, 3.158, 4.045], [0.06, 0.653, 2.514], [7.514, 4.206, 8.865], [9.04, 6.817, 6.077], [3.793, 5.362, 4.287], [10.487, 5.149, 10.615], [0.05, 10.19, 5.548], [10.55, 0.641, 9.884], [2.433, 0.405, 7.65], [5.349, 9.172, 8.817], [9.938, 2.078, 6.974], [4.85, 10.697, 2.103], [3.283, 6.341, 9.723], [3.25, 8.075, 6.728], [6.564, 6.68, 0.983], [2.295, 8.545, 3.395], [0.757, 8.301, 8.8], [7.609, 8.44, 3.844], [4.916, 10.601, 5.284], [4.894, 4.32, 1.475], [7.874, 2.757, 1.005], [6.728, 2.556, 5.996], [4.096, 3.535, 7.214], [4.597, 1.692, 10.284], [6.045, 6.387, 6.925], [2.684, 2.315, 4.491], [7.782, 0.783, 3.525], [8.327, 7.457, 9.165], [9.772, 8.52, 1.204], [7.129, 5.079, 3.875], [1.796, 3.42, 1.672], [1.85, 3.188, 9.494], [2.41, 9.837, 0.276], [1.218, 5.038, 6.873]], "N": [[7.088, 6.895, 5.116], [8.035, 5.864, 7.661], [3.502, 3.704, 2.981], [8.094, 2.804, 7.449], [4.175, 9.961, 7.261], [9.808, 0.103, 7.632], [1.499, 10.261, 9.207], [6.96, 4.481, 1.815], [9.049, 8.917, 5.317], [3.488, 2.004, 8.593], [4.684, 5.983, 0.401], [6.123, 9.849, 3.579], [6.572, 1.111, 1.632], [0.803, 2.234, 0.28], [9.17, 5.219, 4.294], [6.91, 0.53, 5.621], [9.663, 1.22, 5.01], [10.127, 7.111, 10.318], [2.211, 6.517, 3.881], [8.148, 7.441, 2.145], [0.444, 10.195, 0.895], [1.022, 2.418, 3.327], [4.992, 10.348, 10.541], [9.159, 2.042, 2.409], [2.758, 4.045, 5.747], [2.217, 7.939, 10.301], [0.993, 10.064, 3.793], [4.577, 7.322, 8.318]], "O": [[6.213, 2.956, 10.232], [7.474, 5.908, 10.172], [3.506, 9.094, 1.949], [5.765, 4.411, 5.4], [0.416, 7.799, 2.455], [0.148, 4.741, 1.991], [2.884, 4.669, 8.363], [9.735, 7.937, 7.752], [9.069, 9.468, 10.171], [4.261, 6.527, 5.903], [1.851, 6.891, 7.801], [5.31, 5.943, 3.024], [6.772, 8.352, 10.398], [5.686, 4.512, 7.946], [3.297, 0.947, 1.082], [8.924, 10.073, 2.585], [1.464, 9.238, 6.814], [8.941, 3.87, 10.354], [4.675, 1.918, 6.052], [6.964, 8.332, 7.623], [0.305, 4.537, 8.673], [0.259, 6.371, 5.715], [3.616, 8.956, 4.877], [1.763, 4.966, 0.021], [1.745, 1.078, 5.908], [0.037, 3.633, 5.937], [8.652, 1.262, 10.415], [3.981, 0.837, 3.778], [0.759, 1.93, 8.336], [3.521, 3.284, 0.262], [7.592, 2.933, 4.248], [6.891, 10.656, 8.677]], "Zr": [[7.307, 10.525, 10.654], [8.046, 10.112, 6.974], [0.217, 6.139, 3.508]]}}, "run_times": ["melt and quench on the learned potential PET-MAD-S 1.6 (with VASP's single points, to correct its pressure), 6 runs (97 to 100 atoms): 7,684 to 10,758 s each on 4 vCPUs (AMD EPYC).", "r²SCAN+rVV10 relaxation in VASP, 6 runs (97 to 100 atoms): 355 to 1,325 s each on 16 vCPUs (Intel Xeon).", "r²SCAN response to a field in VASP, 4 runs (97 to 100 atoms): 1,121 to 2,655 s each on 16 vCPUs (AMD EPYC, Intel Xeon).", "r²SCAN+rVV10 force constants in VASP, 4 runs (97 to 100 atoms): 522 to 2,127 s each on 16 vCPUs (AMD EPYC, Intel Xeon).", "r²SCAN+rVV10 elastic constants in VASP, with no result, 2 runs: 998 to 1,283 s each on 16 vCPUs (AMD EPYC, Intel Xeon).", "HSE06 levels in VASP, 4 runs (97 to 100 atoms): 167 to 297 s each on 16 vCPUs (AMD EPYC, Intel Xeon).", "r²SCAN optical spectrum in VASP, 4 runs (97 to 100 atoms): 551 to 947 s each on 16 vCPUs (AMD EPYC, Intel Xeon).", "r²SCAN+rVV10 elastic constants in VASP, 4 runs (97 to 100 atoms): 826 to 1,862 s each on 16 vCPUs (AMD EPYC, Intel Xeon)."]}